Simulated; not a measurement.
{"formula": "Ge4TeSe3", "space_group": "R3m", "property": "core-level binding energy in X-ray photoemission", "of": {"line": "Te 3d5/2"}, "method": {"name": "HSE06 without the valence electrons' spin–orbit coupling, with a core electron taken out of one atom in a supercell of 32 atoms, and the valence electrons relaxed (ΔSCF)", "program": "dft", "known_error": "In our tests without moments, this calculation in HSE06 put 15 measured lines of elements past Ti too low by 0.4 to 2.8 eV, so only differences between one element's crystals should be set against measurements."}, "notes": ["The hole leaves the supercell charged. The DFT code adds 0.08 eV for its periodic images, with the electrons' permittivity of 26.7 to 30.1 that it gives in r²SCAN.", "Counted from the valence band's top, an energy tells as much of that top as of the atom's charge, and a spectrum that is counted from the Fermi level would lie higher.", "If the valence band's top is mainly of the p states of Te, spin–orbit coupling would raise it, and the energy with it, by tenths of an eV.", "The energies are the calculation's own, with no measured line to set their scale. In the supercell, the DFT code's search for a lower state of the electrons was off. Satellites, vibrations and surfaces are left out.", "The remaining notes are on the crystal's structure and ground state.", "The ground state's two gaps alone don't show whether spin–orbit coupling has inverted the bands.", "With spin–orbit coupling a gap in r²SCAN+rVV10 is usually too narrow, unless the bands are inverted, so it needn't be nearer the real one than the gap without."], "caution": "The crystal's structure or ground state is in some doubt; see the notes after the results.", "structure": {"cell": {"a": 7.955, "c": 10.702}, "sites": [["Ge", "3a", 0, 0, 0], ["Ge", "9b", 0.1599, 0.8401, 0.3338], ["Te", "3a", 0, 0, 0.5296], ["Se", "9b", 0.1672, 0.8328, 0.8763]], "relaxed_in": "r²SCAN+rVV10", "starting_structure": "an ordered model of a disordered alloy, made by putting other elements into a structure from the Materials Project or the Crystallography Open Database and relaxing it with the learned potential PET-OMat"}, "values": {"binding_energy_from_the_valence_band_top_eV": 569.74, "counted_from": "the valence band's top"}, "ground_state": {"method": "r²SCAN+rVV10", "program": "dft", "energy_above_hull_meV_per_atom": 65, "magnetic_order": "none"}, "notes_on_the_results": {"notes": ["The same calculation in plain r²SCAN gives 572.54 eV. Part of that difference is the core's own, and alike in all of the element's crystals.", "The energies include +0.07 eV, by which a finer search of the k-points moves their zero in the ground state's own functional.", "The remaining notes are on the crystal's structure and ground state.", "In r²SCAN+rVV10, a gap as narrow as this crystal's is often half the real one, or less."]}, "run_times": {"this_property": ["HSE06 single point (8 atoms, 108 k-points): 35 s on 16 vCPUs (AMD EPYC).", "r²SCAN DFPT permittivity and Born charges with their ground state (8 atoms, 196 k-points, 500-point k-mesh for the density and further k-points of its own for the field's response): 63 s on 16 vCPUs (AMD EPYC).", "pydefect, image-charge correction: 2 s on 4 vCPUs (AMD EPYC).", "HSE06 ΔSCF core-level binding energy from a ground state and a spin-polarised core-hole run (32 atoms, 3×3×3 k-mesh): 14 min on 32 vCPUs (AMD EPYC).", "r²SCAN+rVV10 single point (8 atoms, 108 k-points): 7 s on 4 vCPUs (AMD EPYC).", "r²SCAN single point (8 atoms, 108 k-points): 7 s on 4 vCPUs (AMD EPYC).", "r²SCAN ΔSCF core-level binding energy from a ground state and a spin-polarised core-hole run (32 atoms, 3×3×3 k-mesh): 70 s on 16 vCPUs (AMD EPYC).", "Together these used 8.1 vCPU-hours."]}}